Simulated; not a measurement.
{"formula": "Fe2(C2O4)(HPO4)2·2H2O", "space_group": "P-1", "property": "band gap", "method": {"name": "HSE06, without phonons or spin–orbit coupling", "program": "dft", "known_error": "In our tests on 44 magnetic insulators of 3d metals, HSE06 missed the measured gap, mostly an edge of absorption, by 0.7 eV on average, and was usually too wide."}, "notes": ["HSE06's band edges were sought on its k-mesh, at points where the ground state's bands lie at or near their edges, and where its own levels pointed to a narrower gap. So a place that symmetry doesn't fix is usually taken from those bands, and is only rough.", "Excitations within a partly filled d shell can absorb light far below this gap.", "Coordinates of k are in the reciprocal axes of the conventional cell.", "The remaining notes are on the crystal's structure and ground state.", "r²SCAN+U+rVV10 can choose the wrong magnetic order, or give one to a crystal that really has none."], "values": {"band_gap_eV": 4.13, "gap_type": "indirect, but nearly direct", "valence_top_at": "near k = (0.04, 0.11, −0.35)", "conduction_bottom_at": "zone-boundary point k = (0.5, 0, −0.5)", "least_direct_gap_eV": 4.16, "least_direct_gap_at": "zone-boundary point k = (0.5, 0, 0)", "sizes_of_the_largest_moments_within_atomic_spheres_μB": {"Fe": 4.02, "O": 0.1}}, "structure": {"cell": {"a": 4.989, "b": 7.555, "c": 7.571, "alpha": 96.14, "beta": 101.17, "gamma": 107.08}, "sites": [["Fe", "2i", 0.0369, 0.256, 0.2974], ["H", "2i", 0.2521, 0.0823, 0.607], ["H", "2i", 0.253, 0.4009, 0.9787], ["H", "2i", 0.4534, 0.9617, 0.671], ["C", "2i", 0.1251, 0.9735, 0.0533], ["P", "2i", 0.3564, 0.4553, 0.712], ["O", "2i", 0.2039, 0.8529, 0.9715], ["O", "2i", 0.2121, 0.6018, 0.6718], ["O", "2i", 0.2293, 0.0584, 0.2161], ["O", "2i", 0.229, 0.3375, 0.8521], ["O", "2i", 0.2529, 0.9545, 0.6183], ["O", "2i", 0.2973, 0.3077, 0.5418], ["O", "2i", 0.3174, 0.4509, 0.2065]], "relaxed_in": "r²SCAN+U+rVV10 (U = 2.5 eV on Fe)", "starting_structure": "a measured one from the Crystallography Open Database"}, "ground_state": {"method": "r²SCAN+U+rVV10", "program": "dft", "energy_above_hull_meV_per_atom": 31, "band_gap_eV": 3.0, "magnetic_order": "antiferromagnetic"}, "run_times": {"this_property": ["HSE06 single point with band energies (26 atoms, 32 k-points, bands at 2 k-points, spin-polarised): 86 s on 16 vCPUs (AMD EPYC)."]}}